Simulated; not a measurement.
{"formula": "SnGeSb2", "space_group": "R-3m", "property": "Mössbauer parameters", "of": {"nucleus": "119Sn"}, "method": {"name": "r²SCAN+rVV10", "program": "dft", "known_error": "In our tests its isomer shifts missed 27 measured ones by 0.12 mm/s on average, and its splittings were typically a quarter off, and too large for tin(II)."}, "notes": ["The parameters are for atoms at rest. Velocities are for the γ ray of 23.87 keV. The splitting has the sign of eQVzz, for the excited level's tabulated quadrupole moment Q of −132 mb (Stone, IAEA, INDC(NDS)-0833, 2021).", "The isomer shift is against CaSnO₃ or SnO₂, from the density at the nucleus by a straight line that is fitted to the measured shifts of 27 sites. How well it ranks similar crystals hasn't been tested.", "Spin–orbit coupling is left out, which can move the gradients at and beside Sn and Sb. In our tests it moved some heavy elements' by next to nothing, and Bi's in Bi₂Se₃ by over half."], "values": {"sites": {"Sn": {"isomer_shift_mm_per_s": 2.46, "quadrupole_splitting_mm_per_s": 0.09, "Vzz_1e21_V_per_m2": -1.11, "asymmetry": 0, "Vzz_axis": "along c"}}}, "structure": {"cell": {"a": 4.185, "c": 20.606}, "sites": [["Sn", "3a", 0, 0, 0], ["Ge", "3b", 0, 0, 0.5], ["Sb", "6c", 0, 0, 0.2444]], "relaxed_in": "r²SCAN+rVV10", "starting_structure": "a calculated one from the Alexandria database"}, "ground_state": {"method": "r²SCAN+rVV10", "program": "dft", "energy_above_hull_meV_per_atom": 107, "magnetic_order": "none"}, "notes_on_the_results": {"notes": ["By Löwdin's projections, Sn's valence shell holds 1.58 s and 2.38 p electrons, of which the p orbital along the axis of Vzz holds 0.80 electrons, and the two across it 0.79 each on average. These counts move charge from anions to cations, so they compare only between sites with like neighbours, and to about 0.03 electron. In our tests an imbalance of under 0.2 electron followed the gradient poorly. In a few test crystals an s electron was worth about +3.6 mm/s of shift, and a p electron −0.4."]}, "run_times": {"this_property": ["r²SCAN+rVV10 single point with electric field gradients, 2 runs (4 atoms): 6 s (4,000 k-points) and 10 s (10,976 k-points) on 16 vCPUs (AMD EPYC).", "r²SCAN+rVV10 single point (4 atoms, 2,048 k-points): 37 s on 4 vCPUs (Intel Xeon).", "Together these used 6.7 vCPU-minutes."]}}